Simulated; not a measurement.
{"formula": "SrCoP", "space_group": "P4/nmm", "property": "optical response and colour of a metal", "method": {"name": "r²SCAN+rVV10", "program": "dft", "known_error": "In our tests on 21 metals, its reflectance near 633 nm missed the measured one by 4 percentage points in the median, but by 19 to 28 in copper, TiN and AuAl₂, and in an earlier test by 38 in VN."}, "notes": ["The spectrum is that of independent particles, without local fields or spin–orbit coupling. The free electrons' damping isn't calculated, but taken as 0.1 eV. The transitions between bands are smeared by 0.1 eV, and their lifetimes, which would smooth peaks and dips, are left out.", "A reflectance is a flat surface's at normal incidence, and the colour is that of its mirror reflection in daylight. They and ε are means over polarisations. The film is free-standing and has that mean ε, and the sunlight is AM1.5G. The sphere is far smaller than the wavelength, and a value for a range is a mean over photon energy.", "These are the figures of the magnetic order that is given, and can change much with that order. The plasma energy and colour can be far off if the moments are false. Local fields would change ε most for light polarised perpendicular to its layers.", "The lowest plasmon is taken as the first energy at which ε₁ rises through zero with an ε₂ under 2, or under 5 if that zero is sharp. The strongest peak of energy loss can lie far higher. Over 8 eV ε₁ often grazes zero, so the plasmon can be many eV wide, and another zero could have counted. Its energy hasn't been tested against measurement.", "The remaining notes are on the crystal's structure and ground state.", "r²SCAN puts the magnetic metals Cr, Fe and Co too low in energy beside many of their compounds, so one that has been made can seem unstable, most of all where that element is among its competing phases.", "r²SCAN+rVV10 can give a metal moments that are too large, or that the real one lacks, and can choose the wrong order."], "caution": "The crystal's structure or ground state is in some doubt; see the notes after the results.", "structure": {"origin_choice": 2, "cell": {"a": 3.812, "c": 8.933}, "sites": [["Sr", "2c", 0.25, 0.25, 0.2941], ["Co", "2a", 0.75, 0.25, 0], ["P", "2c", 0.25, 0.25, 0.8744]], "relaxed_in": "r²SCAN+rVV10", "starting_structure": "a calculated one from the Alexandria database"}, "values": {"unscreened_plasma_energy_of_free_electrons_eV": 2.9, "least_unscreened_plasma_energy_over_polarisations_eV": 2.1, "polarisation_of_plasmon_and_onset": "across c", "lowest_plasmon_eV": 14.13, "interband_onset_eV": null, "reflectance_percent": {"450 nm": 39, "550 nm": 39, "633 nm": 47, "650 nm": 47}, "permittivity_at_633_nm": {"ε1": -1.6, "ε2": 9.4}, "interband_ε2": {"0.5 eV": 32, "0.75 eV": 39, "1 eV": 36, "1.25 eV": 19, "1.5 eV": 12, "2 eV": 8.9, "3 eV": 4.7, "5 eV": 5.4}, "plasmonic_quality_−ε1/ε2_at_633_nm": 0.17, "colour_CIELAB": {"L*": 70, "a*": 3, "b*": 2, "C*": 4}, "sunlight_absorbed_by_an_opaque_piece_percent": 48, "daylight_through_a_10_nm_film_percent": 45, "width_of_hyperbolic_range_eV": 0.0, "absorption_of_a_small_sphere_in_water_um2_per_um3": {"400 to 700 nm": 30, "700 to 1350 nm": 9.7}, "mean_interband_ε2_from_800_to_2500_nm": 28}, "ground_state": {"method": "r²SCAN+rVV10", "program": "dft", "energy_above_hull_meV_per_atom": 79, "magnetic_order": "ferromagnetic", "kind_of_order_is_decided_in_this_method": false}, "notes_on_the_results": {"notes": ["The free electrons' plasma energy is 2.90 eV (3.2 across c and 2.1 along c). The plasmon is given for light polarised across c, where the crystal conducts best. That polarisation's ε₁ first rises through zero at 0.52 eV, but with an ε₂ of 32 that is too damped to count as a plasmon. The lowest zero that is sharp, or has little loss, is the plasmon at 14.13 eV. By axis, the lowest plasmons are: none under 8 eV (a zero at 0.52 eV is too damped) across c and 7.94 eV (a zero at 0.28 eV is too damped) along c.", "Up to 8 eV, the mean ε₂ of the transitions between bands has local peaks of 40 at 0.8 eV and 5.6 at 5.4 eV. For light polarised across c, the ε₂ of the transitions between bands is already over 1 at 0.3 eV, the lowest energy that is looked at, so no onset is given. A clear window, in which it stays under 1 just above the plasmon, is looked for only where the plasmon lies under 5 eV.", "At 633 nm, depending on the polarisation, it reflects 46% across c and 49% along c, a contrast of 3 points.", "Between 0.5 and 5 eV, a small sphere of it in water absorbs with its most prominent peak at 3.66 eV, where its cross-section for each volume is 57 μm² per μm³ and ε is −1.5 + 4.0i for the polarisation that absorbs most. The sphere's plasmon needs ε₁ near −3.5 and a small ε₂.", "From 6.60 eV to 7.93 eV, ε₁ is negative for one polarisation and positive for another, and that is the widest of several such stretches. But to count as hyperbolic it has to be larger in size than ε₂ in both, and no such range is 0.05 eV wide. Within that stretch it comes nearest at 7.44 eV, where ε is 1.7 + 3.0i across c and −1.8 + 3.1i along c.", "The remaining notes are on the crystal's structure and ground state.", "An estimate puts this formula's other structure higher. It rests on a stored DFT result in the DFT code's r²SCAN, shifted by a fit to the scale of the DFT code's r²SCAN+rVV10. Only the shift depends on a structure that a learned potential relaxed.", "The magnetic order is undecided, since the lowest states are too close to rank with confidence."]}, "run_times": {"this_property": ["r²SCAN+rVV10 single point with independent-particle optics (6 atoms, 800 k-points, 58 empty bands, k·p interpolation between the k-points, spin-polarised): 1.9 min on 16 vCPUs (AMD EPYC)."]}}